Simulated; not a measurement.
{"formula": "KNa3Br4", "space_group": "Cmmm", "property": "refractive index and optical absorption", "method": {"name": "r²SCAN+rVV10 by independent particles, moved to HSE06's gap, without excitons, local fields, phonons or spin–orbit coupling", "program": "dft", "known_error": "In our tests on 54 crystals with direct gaps over 1.2 eV, it missed the refractive index measured below the gap by 3% on average, while Abbe numbers were about a quarter too high, and absorption near the edge was often only half the measured."}, "notes": ["The onsets rest on HSE06's gap, which is too narrow in such halides, and leave out excitons, which lower a real edge and so take back part of that error. In our tests on five, that gap lay from 1.5 eV under the measured edge of absorption to 0.3 above it.", "The remaining notes are on the crystal's structure and ground state.", "The gap of a halide in r²SCAN+rVV10 is typically 25 to 35% too narrow, by our tests."], "caution": "Some of these results are doubtful; see the notes after them.", "values": {"refractive_index_at_long_wavelengths": 1.67, "electronic_permittivity": 2.79, "refractive_index_at_589_nm": 1.7, "birefringence_at_long_wavelengths": 0.001, "birefringence_at_589_nm": 0.002, "abbe_number": 36, "onset_of_direct_absorption_at_1_per_μm_eV": 5.41, "onset_above_band_gap_eV": 0.02, "onset_of_direct_absorption_at_10_per_μm_eV": 6.18, "direct_absorption_at_589_nm_per_μm": 0, "efficiency_of_an_ideal_solar_cell_0.5_μm_thick_by_direct_absorption_percent": 0.0}, "structure": {"cell": {"a": 8.62, "b": 12.148, "c": 4.278}, "sites": [["K", "2a", 0, 0, 0], ["Na", "2b", 0.5, 0, 0], ["Na", "4f", 0.25, 0.25, 0.5], ["Br", "4h", 0.2684, 0, 0.5], ["Br", "4i", 0, 0.259, 0]], "relaxed_in": "r²SCAN+rVV10", "starting_structure": "a calculated one from the Alexandria database"}, "ground_state": {"method": "r²SCAN+rVV10", "program": "dft", "energy_above_hull_meV_per_atom": 19, "magnetic_order": "none"}, "notes_on_the_results": {"notes": ["Every transition is moved up by 0.54 eV, which makes the least direct gap 5.40 eV, as in HSE06. That is also its band gap.", "The transition across r²SCAN+rVV10's least direct gap, at Γ, is allowed: its Kane energy 2|p|²/m is 8.90 eV, as a mean over polarisations (8.6 along a, 9.2 along b and 8.9 along c). That is summed over the 3 transitions within about 0.03 eV of the lowest.", "The polarisations' onsets lie close together: their spread, from where one reaches 1 per μm to where all do, is 0.01 eV.", "Up to 12 eV, the mean ε₂, smoothed by 0.1 eV, has peaks of 5.4 at 8.3 eV and 4.5 at 11.2 eV.", "Spin–orbit coupling, which is left out, narrows the least direct gap by 0.18 eV, and may move the onsets by as much."]}, "run_times": {"this_property": ["HSE06 single point with band energies (8 atoms, 45 k-points, bands at 5 k-points): 15 s on 16 vCPUs (Intel Xeon).", "r²SCAN+rVV10 single point with independent-particle optics (8 atoms, 80 k-points, 20-point k-mesh for the optics, 73 bands, k·p interpolation between the k-points): 28 s on 4 vCPUs (Intel Xeon).", "r²SCAN+rVV10 single point with independent-particle optics (8 atoms, 80 k-points, 1 k-point for the optics, 23 empty bands): 12 s on 4 vCPUs (Intel Xeon).", "Together these used 6.7 vCPU-minutes."]}}